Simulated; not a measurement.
{"series": "Responses to fields and strains: AlN with n Mg on cation sites and n Zr on cation sites, in a cell of 48 formula units, as a film at -2% strain", "what_changes": "the number n", "about": "These values are gathered from the members' own records, and the series may have further members that aren't given here. A pair of members is compared in the methods that have both. The methods disagree on it if two put it in opposite orders, each by more than any stated margin, and it's otherwise too close to tell if one is within that margin. Signs are counted likewise. A percentage is null where the mean size is within the margin. Agreement between methods doesn't show that they're right.", "quantities": [{"quantity": "the wurtzite phase's static permittivity along c", "methods_and_checks": ["DFT, for one domain at 0 K, from structures that the learned potential PET-MAD proposed. Each functional has its own relaxations. Against measurements, the static permittivity of stress-free cells in r²SCAN+rVV10 had errors of −35 to +15% (9 values) in AlN and its alloys."], "members": [{"member": "n = 0 (Al48N48)", "r²SCAN+rVV10": 8.81, "r²SCAN": 8.84, "PBEsol": 9.41, "LDA": 9.16}, {"member": "n = 4 (Al40Mg4Zr4N48)", "r²SCAN+rVV10": 10.54, "r²SCAN": 10.58, "PBEsol": 11.29, "LDA": 11.02}, {"member": "n = 8 (Al32Mg8Zr8N48)", "r²SCAN+rVV10": 11.88, "r²SCAN": 11.88, "PBEsol": 12.69, "LDA": 12.52}], "agreement": {"margin": 0.05, "all methods": {"on_each_member's_sign": {"agree": 3, "disagree": 0}, "on_each_pair's_order": {"agree": 3, "disagree": 0}}, "r²SCAN against r²SCAN+rVV10": {"on_each_member's_sign": {"agree": 3, "disagree": 0}, "on_each_pair's_order": {"agree": 3, "disagree": 0}, "mean_difference": 0.0233, "mean_absolute_difference_as_percent_of_the_mean_size": 0.2, "mean_absolute_difference_in_changes_between_members_as_percent_of_their_mean_size": 1.3}, "PBEsol against r²SCAN+rVV10": {"on_each_member's_sign": {"agree": 3, "disagree": 0}, "on_each_pair's_order": {"agree": 3, "disagree": 0}, "mean_difference": 0.72, "mean_absolute_difference_as_percent_of_the_mean_size": 6.9, "mean_absolute_difference_in_changes_between_members_as_percent_of_their_mean_size": 6.8}, "LDA against r²SCAN+rVV10": {"on_each_member's_sign": {"agree": 3, "disagree": 0}, "on_each_pair's_order": {"agree": 3, "disagree": 0}, "mean_difference": 0.49, "mean_absolute_difference_as_percent_of_the_mean_size": 4.7, "mean_absolute_difference_in_changes_between_members_as_percent_of_their_mean_size": 9.4}}}, {"quantity": "the wurtzite phase's e33, in C/m²", "methods_and_checks": ["DFT, for one domain at 0 K, from structures that the learned potential PET-MAD proposed. Each functional has its own relaxations. Against measurements, the constants e of stress-free cells in r²SCAN+rVV10 had errors of −13 to +24% (14 values) in AlN and its alloys."], "members": [{"member": "n = 0 (Al48N48)", "r²SCAN+rVV10": 1.18, "r²SCAN": 1.13, "PBEsol": 1.24, "LDA": 1.3}, {"member": "n = 4 (Al40Mg4Zr4N48)", "r²SCAN+rVV10": 1.48, "r²SCAN": 1.43, "PBEsol": 1.56, "LDA": 1.63}, {"member": "n = 8 (Al32Mg8Zr8N48)", "r²SCAN+rVV10": 1.8, "r²SCAN": 1.74, "PBEsol": 1.89, "LDA": 1.99}], "agreement": {"margin": 0.015, "all methods": {"on_each_member's_sign": {"agree": 3, "disagree": 0}, "on_each_pair's_order": {"agree": 3, "disagree": 0}}, "r²SCAN against r²SCAN+rVV10": {"on_each_member's_sign": {"agree": 3, "disagree": 0}, "on_each_pair's_order": {"agree": 3, "disagree": 0}, "mean_difference": -0.0533, "mean_absolute_difference_as_percent_of_the_mean_size": 3.6, "mean_absolute_difference_in_changes_between_members_as_percent_of_their_mean_size": 1.6}, "PBEsol against r²SCAN+rVV10": {"on_each_member's_sign": {"agree": 3, "disagree": 0}, "on_each_pair's_order": {"agree": 3, "disagree": 0}, "mean_difference": 0.0767, "mean_absolute_difference_as_percent_of_the_mean_size": 5.2, "mean_absolute_difference_in_changes_between_members_as_percent_of_their_mean_size": 4.8}, "LDA against r²SCAN+rVV10": {"on_each_member's_sign": {"agree": 3, "disagree": 0}, "on_each_pair's_order": {"agree": 3, "disagree": 0}, "mean_difference": 0.153, "mean_absolute_difference_as_percent_of_the_mean_size": 10.3, "mean_absolute_difference_in_changes_between_members_as_percent_of_their_mean_size": 11.3}}}, {"quantity": "the wurtzite phase's d33 with its plane clamped, in pm/V", "methods_and_checks": ["DFT, for one domain at 0 K, from structures that the learned potential PET-MAD proposed. Each functional has its own relaxations. Against measurements, the constants d of stress-free cells in r²SCAN+rVV10 had errors of −22 to +28% (9 values) in AlN and its alloys."], "members": [{"member": "n = 0 (Al48N48)", "r²SCAN+rVV10": 2.65, "r²SCAN": 2.56, "PBEsol": 3.0, "LDA": 3.0}, {"member": "n = 4 (Al40Mg4Zr4N48)", "r²SCAN+rVV10": 4.14, "r²SCAN": 4.02, "PBEsol": 4.71, "LDA": 4.73}, {"member": "n = 8 (Al32Mg8Zr8N48)", "r²SCAN+rVV10": 6.36, "r²SCAN": 6.12, "PBEsol": 7.28, "LDA": 7.35}], "agreement": {"margin": 0.05, "all methods": {"on_each_member's_sign": {"agree": 3, "disagree": 0}, "on_each_pair's_order": {"agree": 3, "disagree": 0}}, "r²SCAN against r²SCAN+rVV10": {"on_each_member's_sign": {"agree": 3, "disagree": 0}, "on_each_pair's_order": {"agree": 3, "disagree": 0}, "mean_difference": -0.15, "mean_absolute_difference_as_percent_of_the_mean_size": 3.4, "mean_absolute_difference_in_changes_between_members_as_percent_of_their_mean_size": 4.0}, "PBEsol against r²SCAN+rVV10": {"on_each_member's_sign": {"agree": 3, "disagree": 0}, "on_each_pair's_order": {"agree": 3, "disagree": 0}, "mean_difference": 0.613, "mean_absolute_difference_as_percent_of_the_mean_size": 14.0, "mean_absolute_difference_in_changes_between_members_as_percent_of_their_mean_size": 15.4}, "LDA against r²SCAN+rVV10": {"on_each_member's_sign": {"agree": 3, "disagree": 0}, "on_each_pair's_order": {"agree": 3, "disagree": 0}, "mean_difference": 0.643, "mean_absolute_difference_as_percent_of_the_mean_size": 14.7, "mean_absolute_difference_in_changes_between_members_as_percent_of_their_mean_size": 17.3}}}, {"quantity": "the wurtzite phase's thickness coupling kt², in %", "methods_and_checks": ["DFT, for one domain at 0 K, from structures that the learned potential PET-MAD proposed. Each functional has its own relaxations. Against measurements, the coupling of stress-free cells in r²SCAN+rVV10 had errors of −4 to +94% (7 values) in AlN and its alloys."], "members": [{"member": "n = 0 (Al48N48)", "r²SCAN+rVV10": 3.9, "r²SCAN": 3.6, "PBEsol": 4.3, "LDA": 4.6}, {"member": "n = 4 (Al40Mg4Zr4N48)", "r²SCAN+rVV10": 6.2, "r²SCAN": 5.8, "PBEsol": 6.8, "LDA": 7.3}, {"member": "n = 8 (Al32Mg8Zr8N48)", "r²SCAN+rVV10": 9.8, "r²SCAN": 9.2, "PBEsol": 10.9, "LDA": 11.6}], "agreement": {"margin": 0.15, "all methods": {"on_each_member's_sign": {"agree": 3, "disagree": 0}, "on_each_pair's_order": {"agree": 3, "disagree": 0}}, "r²SCAN against r²SCAN+rVV10": {"on_each_member's_sign": {"agree": 3, "disagree": 0}, "on_each_pair's_order": {"agree": 3, "disagree": 0}, "mean_difference": -0.433, "mean_absolute_difference_as_percent_of_the_mean_size": 6.5, "mean_absolute_difference_in_changes_between_members_as_percent_of_their_mean_size": 5.1}, "PBEsol against r²SCAN+rVV10": {"on_each_member's_sign": {"agree": 3, "disagree": 0}, "on_each_pair's_order": {"agree": 3, "disagree": 0}, "mean_difference": 0.7, "mean_absolute_difference_as_percent_of_the_mean_size": 10.6, "mean_absolute_difference_in_changes_between_members_as_percent_of_their_mean_size": 11.9}, "LDA against r²SCAN+rVV10": {"on_each_member's_sign": {"agree": 3, "disagree": 0}, "on_each_pair's_order": {"agree": 3, "disagree": 0}, "mean_difference": 1.2, "mean_absolute_difference_as_percent_of_the_mean_size": 18.1, "mean_absolute_difference_in_changes_between_members_as_percent_of_their_mean_size": 18.6}}}, {"quantity": "the wurtzite phase's C33, in GPa", "methods_and_checks": ["DFT, for one domain at 0 K, from structures that the learned potential PET-MAD proposed. Each functional has its own relaxations. Against measurements, the stiffness of stress-free cells in r²SCAN+rVV10 had errors of −16 to +14% (19 values) in AlN and its alloys."], "members": [{"member": "n = 0 (Al48N48)", "r²SCAN+rVV10": 444.0, "r²SCAN": 443.0, "PBEsol": 412.0, "LDA": 432.0}, {"member": "n = 4 (Al40Mg4Zr4N48)", "r²SCAN+rVV10": 358.0, "r²SCAN": 357.0, "PBEsol": 330.0, "LDA": 345.0}, {"member": "n = 8 (Al32Mg8Zr8N48)", "r²SCAN+rVV10": 284.0, "r²SCAN": 284.0, "PBEsol": 259.0, "LDA": 270.0}], "agreement": {"margin": 1.5, "all methods": {"on_each_member's_sign": {"agree": 3, "disagree": 0}, "on_each_pair's_order": {"agree": 3, "disagree": 0}}, "r²SCAN against r²SCAN+rVV10": {"on_each_member's_sign": {"agree": 3, "disagree": 0}, "on_each_pair's_order": {"agree": 3, "disagree": 0}, "mean_difference": -0.667, "mean_absolute_difference_as_percent_of_the_mean_size": 0.2, "mean_absolute_difference_in_changes_between_members_as_percent_of_their_mean_size": 0.6}, "PBEsol against r²SCAN+rVV10": {"on_each_member's_sign": {"agree": 3, "disagree": 0}, "on_each_pair's_order": {"agree": 3, "disagree": 0}, "mean_difference": -28.3, "mean_absolute_difference_as_percent_of_the_mean_size": 7.8, "mean_absolute_difference_in_changes_between_members_as_percent_of_their_mean_size": 4.4}, "LDA against r²SCAN+rVV10": {"on_each_member's_sign": {"agree": 3, "disagree": 0}, "on_each_pair's_order": {"agree": 3, "disagree": 0}, "mean_difference": -13.0, "mean_absolute_difference_as_percent_of_the_mean_size": 3.6, "mean_absolute_difference_in_changes_between_members_as_percent_of_their_mean_size": 1.2}}}]}